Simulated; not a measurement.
{"formula": "ScTiGa2", "space_group": "P4/mmm", "property": "a calculation that gave no result", "of": {"calculation": "magnetocrystalline anisotropy", "settings": {"functional": "r2SCAN", "self-consistent": false}}, "method": {"name": "magnetocrystalline anisotropy, for the crystal as relaxed in r²SCAN", "program": "dft"}, "notes": ["The remaining notes are on the crystal's structure and ground state.", "r²SCAN can give a metal moments that are too large, or that the real one lacks, and can choose the wrong order."], "caution": "The crystal's structure or ground state is in some doubt; see the notes after the results.", "structure": {"cell": {"a": 2.909, "c": 7.977}, "sites": [["Sc", "1a", 0, 0, 0], ["Ti", "1b", 0, 0, 0.5], ["Ga", "2h", 0.5, 0.5, 0.2618]], "relaxed_in": "r²SCAN", "starting_structure": "a calculated one from the Alexandria database"}, "ground_state": {"method": "r²SCAN", "program": "dft", "energy_above_hull_meV_per_atom": 55, "magnetic_order": "antiferromagnetic", "kind_of_order_is_decided_in_this_method": false}, "notes_on_the_results": {"notes": ["The anisotropy is not settled, since the spins' response to spin–orbit coupling could not be solved.", "The remaining notes are on the crystal's structure and ground state.", "The magnetic order is undecided, since the lowest states are too close to rank with confidence."]}, "run_times": {"this_calculation": ["r²SCAN single point with force-theorem magnetic anisotropy, stopped by an error (8 atoms, 507 k-points, spin-polarised): 19 s on 16 vCPUs (AMD EPYC)."]}}